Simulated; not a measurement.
{"formula": "LiMnI4", "space_group": "P2/m", "property": "one free layer's structure and bands, and the energy to peel it off the crystal", "method": {"name": "r²SCAN+U+rVV10 (U = 1.7 eV on Mn)", "program": "dft", "known_error": "Layers with moments or a Hubbard U are all but untested against measurement, and in our tests of r²SCAN+rVV10 on others its exfoliation energies lay within the wide scatter of measurements for three crystals and 35% under the one measurement for a fourth, and of gapless layers only graphene has been compared, whose work function it put 0.3 eV too low."}, "notes": ["The layer's gap and levels depend on the Hubbard U, and on the program: in our tests on three such layers, two programs' gaps differed by 0.03 to 0.5 eV.", "The layer's values leave out spin–orbit coupling.", "The free layer keeps the order of spins that it has within the crystal, and no other was tried.", "The shortest contact between the crystal's layers is I–I.", "The layer was relaxed with about 14 Å of vacuum between its images, keeping its symmetry, and wasn't tested for distortions or unstable vibrations. Its cell is converged to about 0.3% by its stress, with any steps made between relaxations in fixed cells.", "The space group and the ground state are the bulk crystal's, as are the sizes of the errors in the later notes, though their warnings about the method hold for the layer too.", "The remaining notes are on the crystal's structure and ground state.", "r²SCAN+U+rVV10 can choose the wrong magnetic order, or give one to a crystal that really has none."], "caution": "The crystal's structure or ground state is in some doubt; see the notes after the results.", "structure": {"free_layer": {"layer_group_in_its_standard_setting": "p2/m11", "cell": {"a": 4.068, "b": 6.943, "gamma": 90.0}, "columns": ["element", "x", "y", "height_Å", "moment_within_its_sphere_μB"], "atoms": [["Li", 0.0, 0.0, 0.0, 0.01], ["Mn", 0.5, 0.5, 0.0, 4.38], ["I", 0.0, 0.3322, -1.691, -0.09], ["I", 0.5, 0.8186, -1.661, -0.12], ["I", 0.5, 0.1814, 1.661, -0.12], ["I", 0.0, 0.6678, 1.691, -0.09]], "relaxed_in": "r²SCAN+U+rVV10 (U = 1.7 eV on Mn)"}, "bulk_crystal": {"cell": {"a": 7.057, "b": 4.11, "c": 6.933, "beta": 107.59}, "sites": [["Li", "1a", 0, 0, 0], ["Mn", "1e", 0.5, 0.5, 0], ["I", "2m", 0.2593, 0, 0.7478], ["I", "2n", 0.2552, 0.5, 0.244]], "relaxed_in": "r²SCAN+U+rVV10 (U = 1.7 eV on Mn)", "starting_structure": "a calculated one from the Alexandria database"}}, "values": {"exfoliation_energy_meV_per_Å2": 14.0, "exfoliation_energy_meV_per_atom": 68, "layer_band_gap_eV": 0.0, "layer_states_at_fermi_level_per_eV_per_atom": 0.43, "layer_work_function_eV": 6.4, "layer_magnetic_order": "ferromagnetic", "layer_net_moment_μB_per_formula_unit": 4.0, "layer_thickness_between_outermost_nuclei_Å": 3.38, "layer_strain_when_freed_percent": {"least": -1.6, "greatest": -1.0}, "layer_spacing_in_the_crystal_Å": 6.61, "shortest_contact_between_layers_Å": 4.05}, "ground_state": {"method": "r²SCAN+U+rVV10", "program": "dft", "energy_above_hull_meV_per_atom": 74, "magnetic_order": "ferromagnetic"}, "notes_on_the_results": {"notes": ["Its electrons with a Hubbard U keep the orbitals that they fill in the crystal.", "The remaining notes are on the crystal's structure and ground state.", "The crystal comes out as a metal with its U, which suits insulators: a U favours moments, and an order of charges or orbitals that would open a gap can be missed.", "Spin–orbit coupling takes the ground state's density of states at the Fermi level from 0.49 to 0.60 per eV per atom."]}, "run_times": {"this_property": ["r²SCAN+U+rVV10 single point, 10 runs (6 atoms, spin-polarised): from 43 s to 1.9 min (both of those: 1,120 k-points) on 16 vCPUs (Intel Xeon), summing to 13 min.", "r²SCAN+U+rVV10 relaxation in a fixed cell, 5 runs (6 atoms, 112 k-points, spin-polarised, cell with vacuum): from 31 s (3 steps) to 72 s (4 steps) on 16 vCPUs (Intel Xeon), summing to 4.4 min.", "r²SCAN+U+rVV10 single point with band energies, 2 runs (6 atoms, 112 k-points, spin-polarised, cell with vacuum): 48 s (bands at 148 k-points) and 61 s (bands at 19 k-points) on 16 vCPUs (Intel Xeon).", "Together these used 5.2 vCPU-hours."]}}